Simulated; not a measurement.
{"formula": "La2Zr2O7", "space_group": "C2/m", "property": "spin–orbit splittings at the band edges", "method": {"name": "r²SCAN with spin–orbit coupling", "program": "dft", "known_error": "In our tests on 11 semiconductors with no atom heavier than tellurium, r²SCAN's split-off energies were typically 5% under the measured ones (in Carrier and Wei, arXiv:cond-mat/0403409), while its gaps are usually too narrow, and its spin splittings have had only one test against measurement (Sakano et al., arXiv:1205.3005)."}, "notes": ["The bands, and so the gap, were made self-consistent with spin–orbit coupling, with no atom moved.", "The crystal has an inversion, which with time reversal keeps every level twofold, so no band's spins are split.", "Coordinates of k are in the reciprocal axes of the conventional cell.", "The remaining notes are on the crystal's structure and ground state.", "The gap in r²SCAN is typically 20 to 30% too narrow, by our tests."], "values": {"r²SCAN_gap_without_the_coupling_eV": 4.6, "r²SCAN_gap_with_the_coupling_eV": 4.59, "valence_top_at": "near k = (0.67, 0.02, 0.27)", "conduction_bottom_at": "Γ", "valence_spin_splitting_meV": 0, "valence_spin_splitting_coefficient_α_eV_Å": 0, "conduction_spin_splitting_meV": 0, "conduction_spin_splitting_coefficient_α_eV_Å": 0}, "structure": {"cell": {"a": 7.189, "b": 10.04, "c": 5.651, "beta": 100.51}, "sites": [["La", "4g", 0, 0.3072, 0], ["Zr", "4i", 0.2531, 0, 0.4023], ["O", "2c", 0, 0, 0.5], ["O", "4i", 0.4412, 0, 0.7195], ["O", "8j", 0.2327, 0.1642, 0.2057]], "relaxed_in": "r²SCAN", "starting_structure": "a calculated one from the Alexandria database"}, "ground_state": {"method": "r²SCAN", "program": "dft", "energy_above_hull_meV_per_atom": 156, "magnetic_order": "none"}, "notes_on_the_results": {"notes": ["Without the coupling, neither edge is a threefold level that lies clear of the other bands, so no split-off energy is given.", "The remaining notes are on the crystal's structure and ground state.", "The crystal lies 156 meV per atom above another structure of this formula, a measured one (COD 2002248) in space group Fd-3m."]}, "run_times": {"this_property": ["r²SCAN+SOC single point with band energies (11 atoms, 48 k-points, with a search for the band edges over many further k-points): 10 s on 16 vCPUs (AMD EPYC)."]}}